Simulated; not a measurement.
{"formula": "CeNi2Al3", "space_group": "P6/mmm", "property": "altermagnetism and spin splitting", "method": {"name": "r²SCAN", "program": "dft", "known_error": "Its classing of a given order agreed with a second analysis for all 137 antiferromagnets in our tests, so it is as sure as the calculated order and structure."}, "notes": ["The remaining notes are on the crystal's structure and ground state.", "r²SCAN leaves the 4f electron of trivalent Ce at the Fermi level, which can make an insulator a metal. A partly filled 4f shell has several states in r²SCAN, and a calculation can end in one that is up to 0.1 eV per atom above the lowest.", "r²SCAN can give a metal moments that are too large, or that the real one lacks, and can choose the wrong order."], "values": {"is_altermagnet": false, "largest_spin_moment_within_a_sphere_μB": 0.58}, "structure": {"cell": {"a": 5.267, "c": 4.023}, "sites": [["Ce", "1a", 0, 0, 0], ["Ni", "2c", "1/3", "2/3", 0], ["Al", "3g", 0.5, 0, 0.5]], "relaxed_in": "r²SCAN", "starting_structure": "a calculated one from the Materials Project"}, "ground_state": {"method": "r²SCAN", "program": "dft", "energy_above_hull_meV_per_atom": 13, "magnetic_order": "antiferromagnetic"}, "notes_on_the_results": {"notes": ["In the calculated order, spins are parallel out to 4.02 Å, and opposed in 2/3 of the Ce–Ce pairs at 5.27 Å and in 2/3 at 6.63 Å. The real crystal's pattern can be another.", "It isn't an altermagnet, since a translation takes one spin's atoms to the other's, which makes the two spins' bands the same at every k-point. None of the orders that were searched is one.", "The remaining notes are on the crystal's structure and ground state.", "The crystal lies 13 meV per atom above another structure of this formula, one built by analogy with a form of LaNi₂Al₃, in space group Cmcm."]}}